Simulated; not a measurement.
{"formula": "La2MgTiO6", "space_group": "P2_1/c", "property": "relaxed structure and ground state", "method": {"name": "BLYP", "program": "dft", "in_general": "The crystal is relaxed with density functional theory in a plane-wave PAW code, using BLYP, a GGA functional, with spin. DFT starts from a learned potential's guess (PET-MAD or PET-OMat) where that lies near the starting structure, and from the starting structure too where the guess goes far. A few collinear magnetic orders are tried wherever a moment survives, and the relaxation keeps the starting symmetry unless such an order lowers it. All this is at 0 K, for perfectly ordered crystals, without zero-point energy, spin–orbit coupling, a Hubbard U or long-range dispersion forces."}, "structure": {"cell": {"a": 5.635, "b": 5.73, "c": 9.781, "beta": 125.11}, "sites": [["La", "4e", 0.2577, 0.0417, 0.7493], ["Mg", "2a", 0, 0, 0], ["Ti", "2d", 0.5, 0, 0.5], ["O", "4e", 0.1747, 0.0238, 0.2578], ["O", "4e", 0.2609, 0.7015, 0.0426], ["O", "4e", 0.3446, 0.2172, 0.0457]], "relaxed_in": "BLYP", "starting_structure": "a measured one from the Crystallography Open Database", "before_relaxation": {"space_group": "P2_1/c", "cell": {"a": 5.547, "b": 5.562, "c": 9.603, "beta": 125.24}, "sites": [["La", "4e", 0.2562, 0.0296, 0.7504], ["Mg", "2a", 0, 0, 0], ["Ti", "2d", 0.5, 0, 0.5], ["O", "4e", 0.1819, 0.0136, 0.2556], ["O", "4e", 0.2623, 0.7013, 0.0328], ["O", "4e", 0.3345, 0.2379, 0.0552]]}}, "values": {"volume_Å3_per_atom": 12.92, "density_g_per_cm3": 5.73, "formation_energy_eV_per_atom": -3.389, "band_gap_eV": 3.15, "least_direct_gap_eV": 3.15, "magnetic_order": "none"}, "measured": ["Measured at an unlisted temperature: a = 5.547 Å, b = 5.562 Å, c = 9.603 Å and β = 125.24° (Lee et al., Journal of Materials Science. Letters 19, 131, 2000; COD 1521493). The relaxed volume is 6.8% larger. In the measured cell, the relaxed fractional coordinates put every atom within 0.18 Å of its measured place."], "notes_on_the_results": {"notes": ["Relaxed La₂MgTiO₆: space group P2_1/c, 20 atoms in the primitive cell, 12.92 Å³ per atom, 5.73 g/cm³", "Neighbours: La has 8 O at 2.43 to 2.83 Å [2 more O at 3.26 to 3.28 Å]. Mg has 6 O (2 at 2.12 and 4 at 2.13 Å) [MgO₆ octahedron]. Ti has 6 O (2 at 1.99, 2 at 2.00 and 2 at 2.01 Å) [TiO₆ octahedron]. O1 has 1 Ti at 2.00 Å, 1 Mg at 2.12 Å and 2 La at 2.43 and 2.54 Å. O2 has 1 Ti at 1.99 Å, 1 Mg at 2.13 Å and 3 La (1 at 2.46, 1 at 2.70 and 1 at 2.82 Å). O3 has 1 Ti at 2.01 Å, 1 Mg at 2.13 Å and 3 La (1 at 2.46, 1 at 2.69 and 1 at 2.83 Å). The shortest La–Mg distance is 3.30 Å, La–Ti 3.30 Å and La–La 3.95 Å.", "Formation energy: −3.389 eV per atom, from double hcp La (space group P6_3/mmc), hcp Mg (space group P6_3/mmc), hcp Ti (space group P6_3/mmc) and O₂ molecules.", "Magnetism: no moments survive from a start with parallel spins.", "Band gap (BLYP): 3.15 eV, direct, at Γ."]}, "run_times": {"this_calculation": ["BLYP single point, 2 runs (20 atoms): 15 s (150 k-points) and 36 s (36 k-points, spin-polarised) on 4 vCPUs.", "BLYP relaxation (20 atoms, 36 k-points, 10 steps): 43 s on 4 vCPUs (AMD EPYC).", "BLYP single point with band energies (20 atoms, 36 k-points, bands at 96 k-points): 6 s on 16 vCPUs (AMD EPYC).", "BLYP single point with band energies (20 atoms, 36 k-points, bands at 5 k-points): 7 s on 4 vCPUs (AMD EPYC).", "Together these used 8.3 vCPU-minutes."]}}